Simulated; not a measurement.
{"formula": "SbOF", "space_group": "Pnma", "property": "quasiparticle band gap", "method": {"name": "G₀W₀ from r²SCAN, without phonons or spin–orbit coupling, but for the values that name the coupling", "program": "dft", "known_error": "In our tests on 25 oxides such as SnO₂, CaO and LaAlO₃, G₀W₀ from r²SCAN missed 12 measured band gaps by 0.4 eV on average, either way, and lay 0.3 above 13 edges of absorption."}, "notes": ["For the gap with spin–orbit coupling, each band edge is moved as the coupling moves it in r²SCAN.", "Excitons absorb light below this gap: by some tens of meV in a covalent semiconductor, by up to several tenths of an eV in an oxide, and by 1 to 4 eV where molecular ions or separate groups, such as NO₂⁻ or VO₄³⁻, hold them.", "The DFT code gives the quasiparticle levels, and our own scripts extrapolate them in plane waves and k-points and interpolate them onto a denser mesh of k-points.", "Coordinates of k are in the reciprocal axes of the conventional cell."], "structure": {"cell": {"a": 8.861, "b": 4.074, "c": 5.36}, "sites": [["Sb", "4c", 0.0718, 0.25, 0.2188], ["O", "4c", 0.4426, 0.25, 0.5891], ["F", "4c", 0.2666, 0.25, 0.0428]], "relaxed_in": "r²SCAN+rVV10", "starting_structure": "a measured one from the Crystallography Open Database"}, "values": {"band_gap_eV": 5.22, "gap_type": "indirect", "valence_top_at": "Γ", "conduction_bottom_at": "near k = (0, 0.43, 0)", "least_direct_gap_eV": 5.6, "least_direct_gap_at": "near k = (0.33, 0, 0)", "numerical_error_eV": 0.08, "quasiparticle_weight_at_valence_top": 0.8, "quasiparticle_weight_at_conduction_bottom": 0.83, "gap_between_the_same_states_in_r²SCAN_eV": 3.56, "gap_between_the_same_states_with_bare_exchange_eV": 10.3, "band_gap_with_spin_orbit_eV": 5.19, "least_direct_gap_with_spin_orbit_eV": 5.58}, "ground_state": {"method": "r²SCAN+rVV10", "program": "dft", "energy_above_hull_meV_per_atom": 0, "band_gap_eV": 3.53, "band_gap_with_spin_orbit_eV": 3.5, "magnetic_order": "none"}, "notes_on_the_results": {"notes": ["G₀W₀ starts from r²SCAN without rVV10, whose gap on this structure is 3.56 eV.", "On 40 k-points, with the screening and the empty bands cut off at 100 eV, G₀W₀'s gap is an unconverged 4.89 eV. Extrapolating the mesh, from 24 and 40 points, changes that by −0.01 eV. Extrapolating the basis, by runs with harder PAW files and cutoffs of up to 260 eV on a coarser mesh, and by a remainder that is fitted to higher cutoffs in small cells, changes it by +0.34 eV. The numerical error is about ±0.08 eV, mostly from the basis."]}, "run_times": {"this_property": ["G₀W₀@r²SCAN quasiparticle energies with their ground state, 4 runs (12 atoms): from 9 s (4 k-points, 495 bands, 100 eV screening cutoff) to 32 s (4 k-points, 999 bands, 165 eV screening cutoff) on 4 vCPUs (AMD EPYC), summing to 90 s.", "G₀W₀@r²SCAN quasiparticle energies with their ground state, 2 runs (12 atoms): 18 s (40 k-points, 495 bands, 100 eV screening cutoff) and 27 s (4 k-points, 1,910 bands, 260 eV screening cutoff) on 16 vCPUs (AMD EPYC).", "r²SCAN+rVV10 single point with band energies, 2 runs (12 atoms, 48 k-points): 6 s (bands at 3 k-points) and 9 s (bands at 14 k-points) on 4 vCPUs (AMD EPYC).", "r²SCAN single point, 2 runs (12 atoms): 7 s (48 k-points) and 9 s (180 k-points) on 4 vCPUs (AMD EPYC).", "r²SCAN single point with band energies, 3 runs (12 atoms, 48 k-points): from 9 s (bands at 6 k-points) to 19 s (bands at 84 k-points) on 4 vCPUs (AMD EPYC), summing to 40 s.", "r²SCAN+SOC single point with band energies (12 atoms, 48 k-points, with a search for the band edges over many further k-points): 10 s on 16 vCPUs (AMD EPYC).", "r²SCAN single point with band energies (12 atoms, 48 k-points, bands at 2 k-points): 6 s on 4 vCPUs (AMD EPYC).", "Together these used 26 vCPU-minutes."]}}